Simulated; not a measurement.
{"formula": "Ti6Zn5In", "space_group": "Immm", "property": "magnetic moments under pressure", "method": {"name": "r²SCAN, from cells of slightly less and more volume with the shape and atoms relaxed, at 0 K", "program": "dft", "known_error": "In our tests of r²SCAN on three strongly magnetic metals, the net moment's fall with pressure was within 12% of the measured one in two of them, but three times too small in YFe₂, and in 29 crystals whose d ln m/d ln V was 1 or more, another meta-GGA found no magnetic order in half, and typically differed by a factor of two in the rest."}, "notes": ["The remaining notes are on the crystal's structure and ground state.", "r²SCAN can give a metal moments that are too large, or that the real one lacks, and can choose the wrong order."], "caution": "The crystal's structure or ground state is in some doubt; see the notes after the results.", "values": {"log_moment_slope_with_log_volume": 0.51, "hydrostatic_bulk_modulus_GPa": 112}, "structure": {"cell": {"a": 3.985, "b": 8.061, "c": 11.973}, "sites": [["Ti", "4g", 0, 0.2327, 0], ["Ti", "8l", 0, 0.2589, 0.3315], ["Zn", "2b", 0, 0.5, 0.5], ["Zn", "4i", 0, 0, 0.1724], ["Zn", "4j", 0.5, 0, 0.3322], ["In", "2c", 0.5, 0.5, 0]], "relaxed_in": "r²SCAN", "starting_structure": "a calculated one from the Alexandria database"}, "ground_state": {"method": "r²SCAN", "program": "dft", "energy_above_hull_meV_per_atom": 9, "magnetic_order": "ferromagnetic", "kind_of_order_is_decided_in_this_method": false}, "notes_on_the_results": {"notes": ["With 2% less and more volume (steps of 0.02 in ln V), and the shape and atoms relaxed, in the same magnetic order, the pressure changes by +2.34 and −2.15 GPa, which is a bulk modulus of 112 GPa. Each 1% of volume changes a by 0.34%, b by 0.32% and c by 0.34%.", "The integral of the spin density's size, which is 0.52 μB per atom, changes by −1.07% when squeezed and by +0.98% when stretched, so d ln m/d ln V is 0.51. The net moment changes by −0.048 and +0.041 μB per formula unit.", "The remaining notes are on the crystal's structure and ground state.", "The magnetic order is undecided, since the lowest states are too close to rank with confidence."]}, "run_times": {"this_property": ["r²SCAN relaxation in a fixed cell, 8 runs (12 atoms, 432 k-points, spin-polarised): from 26 s (2 steps) to 56 s (3 steps) on 16 vCPUs, summing to 4.4 min."]}}